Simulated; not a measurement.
{"series": "Ions by the loss of H from SiH₃₋ₙ(NH2)ₙ, in the gas", "what_changes": "the number of H ligands that NH2 replaces, n", "about": "These values are gathered from the members' own records, and the series may have further members that aren't given here. A pair of members is compared in the methods that have both. The methods disagree on it if two put it in opposite orders, each by more than any stated margin, and it's otherwise too close to tell if one is within that margin. Signs are counted likewise. A percentage is null where the mean size is within the margin. Agreement between methods doesn't show that they're right.", "quantities": [{"quantity": "the threshold at 0 K of dissociative attachment, with the electron on what is lost, in eV", "methods_and_checks": ["A threshold is the least energy that an electron has to bring for the parts at rest, with no barrier or resonance calculated, and a negative one means that the step gives out energy. Single points in PySCF, in a triple-zeta basis with diffuse functions (quadruple zeta for CCSD(T)), on ωB97X-D3(BJ) structures, with a shared spin–orbit shift and, unless the value is vertical, zero-point energy. A member may never have been made. Each ion has the lowest form that any start reached. Other isomers weren't searched for, and may lie lower. Thresholds of attachment aren't checked against measurements."], "members": [{"member": "e⁻ + SiH3 → SiH2 + H⁻", "ωB97M-V": 2.05, "PBE0-D3(BJ)": 2.45, "r²SCAN-D4": 2.54, "B2GP-PLYP-D3(BJ)": 2.44, "CCSD(T)": 2.21}, {"member": "e⁻ + SiH2(NH2) → SiH(NH2) + H⁻", "ωB97M-V": 1.29, "PBE0-D3(BJ)": 1.67, "r²SCAN-D4": 1.72, "B2GP-PLYP-D3(BJ)": 1.67, "CCSD(T)": 1.43}, {"member": "e⁻ + SiH(NH2)2 → Si(NH2)2 + H⁻", "ωB97M-V": 0.8, "PBE0-D3(BJ)": 1.19, "r²SCAN-D4": 1.22, "B2GP-PLYP-D3(BJ)": 1.18, "CCSD(T)": 0.96}], "agreement": {"margin": 0.05, "all methods": {"on_each_member's_sign": {"agree": 3, "disagree": 0}, "on_each_pair's_order": {"agree": 3, "disagree": 0}}, "PBE0-D3(BJ) against ωB97M-V": {"on_each_member's_sign": {"agree": 3, "disagree": 0}, "on_each_pair's_order": {"agree": 3, "disagree": 0}, "mean_difference": 0.39, "mean_absolute_difference_as_percent_of_the_mean_size": 28.3, "mean_absolute_difference_in_changes_between_members_as_percent_of_their_mean_size": 1.6}, "r²SCAN-D4 against ωB97M-V": {"on_each_member's_sign": {"agree": 3, "disagree": 0}, "on_each_pair's_order": {"agree": 3, "disagree": 0}, "mean_difference": 0.447, "mean_absolute_difference_as_percent_of_the_mean_size": 32.4, "mean_absolute_difference_in_changes_between_members_as_percent_of_their_mean_size": 5.6}, "B2GP-PLYP-D3(BJ) against ωB97M-V": {"on_each_member's_sign": {"agree": 3, "disagree": 0}, "on_each_pair's_order": {"agree": 3, "disagree": 0}, "mean_difference": 0.383, "mean_absolute_difference_as_percent_of_the_mean_size": 27.8, "mean_absolute_difference_in_changes_between_members_as_percent_of_their_mean_size": 0.8}, "CCSD(T) against ωB97M-V": {"on_each_member's_sign": {"agree": 3, "disagree": 0}, "on_each_pair's_order": {"agree": 3, "disagree": 0}, "mean_difference": 0.153, "mean_absolute_difference_as_percent_of_the_mean_size": 11.1, "mean_absolute_difference_in_changes_between_members_as_percent_of_their_mean_size": 1.6}}}, {"quantity": "the threshold at 0 K of dissociative ionisation, in eV", "methods_and_checks": ["A threshold is the least energy that an electron has to bring for the parts at rest, with no barrier or resonance calculated, and a negative one means that the step gives out energy. Single points in PySCF, in a triple-zeta basis with diffuse functions (quadruple zeta for CCSD(T)), on ωB97X-D3(BJ) structures, with a shared spin–orbit shift and, unless the value is vertical, zero-point energy. A member may never have been made. Each ion has the lowest form that any start reached. Other isomers weren't searched for, and may lie lower. The check that follows covers only the members that are marked as within it. On 16 measured thresholds of dissociative ionisation (of halomethanes, three hydrides and three carbonyls), ωB97M-V is off by a mean of 0.25 eV (2.1%), which passes the limit of 3% that was set beforehand, as do its trends."], "members": [{"member": "e⁻ + SiH3 → SiH2⁺ + H + 2 e⁻", "ωB97M-V": 11.86, "PBE0-D3(BJ)": 11.96, "r²SCAN-D4": 12.09, "B2GP-PLYP-D3(BJ)": 11.85, "CCSD(T)": 12.03}, {"member": "e⁻ + SiH2(NH2) → SiH(NH2)⁺ + H + 2 e⁻", "ωB97M-V": 10.53, "PBE0-D3(BJ)": 10.58, "r²SCAN-D4": 10.63, "B2GP-PLYP-D3(BJ)": 10.51, "CCSD(T)": 10.64}, {"member": "e⁻ + SiH(NH2)2 → Si(NH2)2⁺ + H + 2 e⁻", "ωB97M-V": 9.85, "PBE0-D3(BJ)": 9.86, "r²SCAN-D4": 9.87, "B2GP-PLYP-D3(BJ)": 9.83, "CCSD(T)": 9.96}], "agreement": {"margin": 0.05, "all methods": {"on_each_member's_sign": {"agree": 3, "disagree": 0}, "on_each_pair's_order": {"agree": 3, "disagree": 0}}, "PBE0-D3(BJ) against ωB97M-V": {"on_each_member's_sign": {"agree": 3, "disagree": 0}, "on_each_pair's_order": {"agree": 3, "disagree": 0}, "mean_difference": 0.0533, "mean_absolute_difference_as_percent_of_the_mean_size": 0.5, "mean_absolute_difference_in_changes_between_members_as_percent_of_their_mean_size": 4.5}, "r²SCAN-D4 against ωB97M-V": {"on_each_member's_sign": {"agree": 3, "disagree": 0}, "on_each_pair's_order": {"agree": 3, "disagree": 0}, "mean_difference": 0.117, "mean_absolute_difference_as_percent_of_the_mean_size": 1.1, "mean_absolute_difference_in_changes_between_members_as_percent_of_their_mean_size": 10.4}, "B2GP-PLYP-D3(BJ) against ωB97M-V": {"on_each_member's_sign": {"agree": 3, "disagree": 0}, "on_each_pair's_order": {"agree": 3, "disagree": 0}, "mean_difference": -0.0167, "mean_absolute_difference_as_percent_of_the_mean_size": 0.2, "mean_absolute_difference_in_changes_between_members_as_percent_of_their_mean_size": 0.5}, "CCSD(T) against ωB97M-V": {"on_each_member's_sign": {"agree": 3, "disagree": 0}, "on_each_pair's_order": {"agree": 3, "disagree": 0}, "mean_difference": 0.13, "mean_absolute_difference_as_percent_of_the_mean_size": 1.2, "mean_absolute_difference_in_changes_between_members_as_percent_of_their_mean_size": 3.0}}}, {"quantity": "the threshold at 0 K of dissociative attachment, with the electron on what remains, in eV", "methods_and_checks": ["A threshold is the least energy that an electron has to bring for the parts at rest, with no barrier or resonance calculated, and a negative one means that the step gives out energy. Single points in PySCF, in a triple-zeta basis with diffuse functions (quadruple zeta for CCSD(T)), on ωB97X-D3(BJ) structures, with a shared spin–orbit shift and, unless the value is vertical, zero-point energy. A member may never have been made. Each ion has the lowest form that any start reached. Other isomers weren't searched for, and may lie lower. Thresholds of attachment aren't checked against measurements."], "members": [{"member": "e⁻ + SiH3 → SiH2⁻ + H", "ωB97M-V": 1.84, "PBE0-D3(BJ)": 1.79, "r²SCAN-D4": 1.84, "B2GP-PLYP-D3(BJ)": 1.92, "CCSD(T)": 1.86}, {"member": "e⁻ + SiH2(NH2) → SiH(NH2)⁻ + H", "ωB97M-V": 2.21, "PBE0-D3(BJ)": 2.19, "r²SCAN-D4": 2.25, "B2GP-PLYP-D3(BJ)": 2.28, "CCSD(T)": 2.22}], "agreement": {"margin": 0.05, "all methods": {"on_each_member's_sign": {"agree": 2, "disagree": 0}, "on_each_pair's_order": {"agree": 1, "disagree": 0}}, "PBE0-D3(BJ) against ωB97M-V": {"on_each_member's_sign": {"agree": 2, "disagree": 0}, "on_each_pair's_order": {"agree": 1, "disagree": 0}, "mean_difference": -0.035, "mean_absolute_difference_as_percent_of_the_mean_size": 1.7, "mean_absolute_difference_in_changes_between_members_as_percent_of_their_mean_size": 8.1}, "r²SCAN-D4 against ωB97M-V": {"on_each_member's_sign": {"agree": 2, "disagree": 0}, "on_each_pair's_order": {"agree": 1, "disagree": 0}, "mean_difference": 0.02, "mean_absolute_difference_as_percent_of_the_mean_size": 1.0, "mean_absolute_difference_in_changes_between_members_as_percent_of_their_mean_size": 10.8}, "B2GP-PLYP-D3(BJ) against ωB97M-V": {"on_each_member's_sign": {"agree": 2, "disagree": 0}, "on_each_pair's_order": {"agree": 1, "disagree": 0}, "mean_difference": 0.075, "mean_absolute_difference_as_percent_of_the_mean_size": 3.7, "mean_absolute_difference_in_changes_between_members_as_percent_of_their_mean_size": 2.7}, "CCSD(T) against ωB97M-V": {"on_each_member's_sign": {"agree": 2, "disagree": 0}, "on_each_pair's_order": {"agree": 1, "disagree": 0}, "mean_difference": 0.015, "mean_absolute_difference_as_percent_of_the_mean_size": 0.7, "mean_absolute_difference_in_changes_between_members_as_percent_of_their_mean_size": 2.7}}}]}